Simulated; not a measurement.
{"material": "amorphous La₀.₉Tm₀.₁O₁.₅ on AlGaAs₂", "family": "amorphous insulators on silicon, germanium and other cubic channels", "design": {"channel": "AlGaAs2", "host": "La", "guest": "Tm", "share": 0.1, "nitrogen": 0}, "what": "one periodic stack of amorphous La₀.₉Tm₀.₁O₁.₅ and AlGaAs₂(001), with two interfaces", "formula": "Al24Ga24La43Tm5As40O84", "method": "A stack is periodic, with two abrupt interfaces on AlGaAs₂(001), and has no native oxide, interlayer, hydrogen or fixed charge. Both of the channel's faces end in Al and Ga. The insulator has just enough extra anions to take the electrons of the faces' cut bonds. The channel is an unstrained, ordered cell of eight atoms, and not a random alloy. The insulator was melted and quenched between the faces by the learned potential PET-MAD, with every mass set to 25 u, under restraints that keep the channel whole, its back bonds free of anions, the anions apart and the film unpolarised. Then r²SCAN relaxed it for up to about eight steps at one k-point, with the channel's inner planes held, and lined up the two sides by the potentials at their atoms. The insulator's edges are medians over 6 cells of the glass alone, which PET-MAD quenched and r²SCAN relaxed. They are from PBE0 with 1/ε∞ of exact exchange, in one snapshot of PET-MAD's zero-point and 300 K vibrations. The channel's edges are HSE06's at r²SCAN's lattice, with the valence edge raised as spin–orbit coupling raises r²SCAN's. The code is our DFT code, but for the channel's lattice and spin–orbit shift and the glass's ε∞, which are VASP's.", "check_against_measurements": {"summary": "This method failed its check, against internal photoemission from one group on 12 channels and photoemission from seven groups on silicon. Between channels, a change in the insulator's conduction edge over the channel's valence edge was 0.68 eV off (root mean square), where 0.5 was allowed and predicting no change gives 0.70. A change of insulator was 0.69 eV off for electrons, against 0.64, and 0.87 for holes, against 0.92. Without silica, both were about twice as far off as predicting no change. Against internal photoemission, the conduction edges of insulators other than silica lay 0.5 eV too low on silicon, on average, and 0.5 eV too high on germanium. Barriers for holes were 0.7 eV too high on average, and Al₂O₃'s and HfO₂'s on silicon 0.9 to 2.3 eV too high. Nine of the alloy channels weren't compared, SiGe among them. The channel's gap, which the barrier for electrons subtracts, is unchecked, as are the density, the permittivity and the bonds.", "properties": {}}, "known_limit": "Where our DFT code holds a lanthanide's 4f shell in the core, it uses pslibrary's PAW files with an added f projector. That projector was set by agreement with VASP, so a repeat in VASP isn't wholly independent.", "caveats": ["The potential feels no long-range field, and it sets where the ions near the interface end up, and so the interface's dipole. Melting eight pairs again in r²SCAN moved their mean barriers by up to 0.7 eV, and the standard errors leave that out.", "A stack has a gap if r²SCAN gives it over 0.3 eV at its one k-point. The others are averaged in, and the mean is unsound if they are the majority.", "The learned potential treated Tm as Lu. DFT has Tm with its 4f shell in the core, so the edges leave out any 4f levels.", "By our own rule, a cell is partly crystallised if its cations' strongest Bragg peak is over half a perfect crystal's. Glassy ones have 0.15 to 0.4 of it, and some lie between.", "The hybrid's gaps of these glasses can miss those of real films by about 2 eV either way. Silica's is 9.9 eV against a measured 8.9 (Afanas'ev and Stesmans, 2000)."], "this_stack": {"electron_barrier_ev": 1.131, "hole_barrier_ev": 2.215, "r2scan_gap_at_one_k_point_ev": 1.929}, "mean_of_all_stacks": {"electron_barrier_ev": 1.108, "hole_barrier_ev": 2.237, "percent_with_a_gap": 100.0}, "partly_crystallised": false, "strongest_bragg_peak_of_the_cations": 0.389, "mean_atom_of_the_channel_faces": {"bonds_to_insulator_anions": 1.938, "bonds_to_insulator_cations": 0.0, "bonds_along_the_face": 0.0, "share_with_under_four_bonds": 0.062}, "largest_force_left_ev_angstrom": 0.12, "quench_ps": 13.8, "structure_from_learned_potential": {"lattice_angstrom": [[11.347, 0.0, 0.0], [0.0, 11.347, 0.0], [0.0, 0.0, 34.288]], "sites_fractional": [["Al", 0.0461, 0.0434, 0.419], ["Ga", 0.2487, 0.2538, 0.4005], ["Al", 0.016, 0.5434, 0.4157], ["Ga", 0.2523, 0.7323, 0.4138], ["Al", 0.5115, 0.0413, 0.421], ["Ga", 0.741, 0.2314, 0.4189], ["Al", 0.4743, 0.4488, 0.4239], ["Ga", 0.7366, 0.7379, 0.4044], ["As", 0.1119, 0.3901, 0.372], ["As", 0.3845, 0.1233, 0.3687], ["As", 0.1364, 0.8836, 0.3771], ["As", 0.3874, 0.6103, 0.3768], ["As", 0.63, 0.3751, 0.3778], ["As", 0.8826, 0.1234, 0.3763], ["As", 0.612, 0.8848, 0.3765], ["As", 0.8802, 0.6311, 0.3688], ["Al", 0.9959, 0.2509, 0.3317], ["Ga", 0.253, 0.9989, 0.3306], ["Al", 0.0097, 0.7623, 0.3312], ["Ga", 0.2534, 0.5034, 0.3316], ["Al", 0.5079, 0.2565, 0.3312], ["Ga", 0.7537, 0.0023, 0.3328], ["Al", 0.4969, 0.7473, 0.3328], ["Ga", 0.7475, 0.4964, 0.3315], ["As", 0.1246, 0.125, 0.2896], ["As", 0.3754, 0.375, 0.2896], ["As", 0.1246, 0.625, 0.2896], ["As", 0.3754, 0.875, 0.2896], ["As", 0.6246, 0.125, 0.2896], ["As", 0.8754, 0.375, 0.2896], ["As", 0.6246, 0.625, 0.2896], ["As", 0.8754, 0.875, 0.2896], ["Al", 0.0, 0.0, 0.2482], ["Ga", 0.25, 0.25, 0.2482], ["Al", 0.0, 0.5, 0.2482], ["Ga", 0.25, 0.75, 0.2482], ["Al", 0.5, 0.0, 0.2482], ["Ga", 0.75, 0.25, 0.2482], ["Al", 0.5, 0.5, 0.2482], ["Ga", 0.75, 0.75, 0.2482], ["As", 0.1246, 0.375, 0.2068], ["As", 0.3754, 0.125, 0.2068], ["As", 0.1246, 0.875, 0.2068], ["As", 0.3754, 0.625, 0.2068], ["As", 0.6246, 0.375, 0.2068], ["As", 0.8754, 0.125, 0.2068], ["As", 0.6246, 0.875, 0.2068], ["As", 0.8754, 0.625, 0.2068], ["Al", 0.0, 0.25, 0.1655], ["Ga", 0.25, 0.0, 0.1655], ["Al", 0.0, 0.75, 0.1655], ["Ga", 0.25, 0.5, 0.1655], ["Al", 0.5, 0.25, 0.1655], ["Ga", 0.75, 0.0, 0.1655], ["Al", 0.5, 0.75, 0.1655], ["Ga", 0.75, 0.5, 0.1655], ["As", 0.1246, 0.125, 0.1241], ["As", 0.3754, 0.375, 0.1241], ["As", 0.1246, 0.625, 0.1241], ["As", 0.3754, 0.875, 0.1241], ["As", 0.6246, 0.125, 0.1241], ["As", 0.8754, 0.375, 0.1241], ["As", 0.6246, 0.625, 0.1241], ["As", 0.8754, 0.875, 0.1241], ["Al", 0.0037, 0.9994, 0.0828], ["Ga", 0.247, 0.2529, 0.0812], ["Al", 0.0006, 0.5008, 0.0809], ["Ga", 0.2489, 0.7509, 0.0814], ["Al", 0.4972, 0.0071, 0.0821], ["Ga", 0.7457, 0.2513, 0.083], ["Al", 0.5007, 0.5005, 0.0811], ["Ga", 0.7474, 0.7512, 0.083], ["As", 0.1256, 0.3785, 0.0358], ["As", 0.3736, 0.1339, 0.0386], ["As", 0.1224, 0.875, 0.0388], ["As", 0.3803, 0.6319, 0.0386], ["As", 0.6182, 0.3675, 0.0387], ["As", 0.8801, 0.1309, 0.0438], ["As", 0.6235, 0.8804, 0.0422], ["As", 0.8694, 0.6263, 0.0402], ["Al", 0.9678, 0.2766, 0.9986], ["Ga", 0.2602, 0.9961, 0.9989], ["Al", 0.9764, 0.7627, 0.9988], ["Ga", 0.2698, 0.4928, 0.9972], ["Al", 0.47, 0.2724, 0.9923], ["Ga", 0.776, 0.9838, 0.0054], ["Al", 0.4771, 0.7882, 0.9986], ["Ga", 0.7497, 0.4941, 0.0002], ["O", 0.863, 0.3822, 0.9847], ["O", 0.861, 0.6611, 0.5275], ["O", 0.9851, 0.98, 0.4605], ["O", 0.3168, 0.5796, 0.5533], ["La", 0.9699, 0.3744, 0.6626], ["O", 0.6217, 0.1339, 0.4383], ["La", 0.2506, 0.9235, 0.4992], ["O", 0.0745, 0.7564, 0.7005], ["O", 0.0466, 0.2065, 0.6269], ["O", 0.5507, 0.7585, 0.9547], ["La", 0.2108, 0.8433, 0.6608], ["O", 0.0616, 0.4729, 0.5353], ["La", 0.0324, 0.3044, 0.4781], ["O", 0.5289, 0.4759, 0.4707], ["Tm", 0.0904, 0.583, 0.9171], ["O", 0.9023, 0.5873, 0.8915], ["O", 0.0067, 0.1961, 0.5293], ["O", 0.8515, 0.8841, 0.7139], ["La", 0.7419, 0.2487, 0.9477], ["La", 0.821, 0.0715, 0.503], ["O", 0.4871, 0.5137, 0.6101], ["O", 0.4396, 0.4543, 0.8792], ["O", 0.1469, 0.1577, 0.433], ["O", 0.8476, 0.6362, 0.6103], ["O", 0.789, 0.5343, 0.8138], ["O", 0.7195, 0.2815, 0.8829], ["Tm", 0.6909, 0.2649, 0.7041], ["O", 0.2229, 0.2396, 0.7942], ["La", 0.8993, 0.7457, 0.6671], ["O", 0.0162, 0.3871, 0.8131], ["La", 0.6747, 0.5489, 0.6316], ["O", 0.3902, 0.3941, 0.9777], ["La", 0.4886, 0.4629, 0.5419], ["O", 0.251, 0.5623, 0.9487], ["O", 0.9489, 0.4964, 0.4581], ["La", 0.2046, 0.077, 0.8349], ["O", 0.1174, 0.48, 0.6219], ["O", 0.7273, 0.7002, 0.4551], ["O", 0.3053, 0.2931, 0.6158], ["O", 0.6039, 0.4026, 0.7347], ["O", 0.4811, 0.3325, 0.8128], ["La", 0.9505, 0.7827, 0.4838], ["O", 0.8755, 0.872, 0.9819], ["O", 0.9183, 0.909, 0.5386], ["O", 0.1186, 0.7435, 0.5177], ["O", 0.9287, 0.8484, 0.8789], ["O", 0.3119, 0.7602, 0.7345], ["La", 0.0257, 0.895, 0.7506], ["O", 0.6911, 0.4365, 0.5541], ["La", 0.1431, 0.312, 0.5703], ["La", 0.6796, 0.2492, 0.588], ["La", 0.7867, 0.5118, 0.7431], ["O", 0.3237, 0.7575, 0.4624], ["O", 0.0881, 0.7152, 0.7816], ["La", 0.9481, 0.691, 0.8319], ["O", 0.6009, 0.7749, 0.619], ["O", 0.2473, 0.3538, 0.5044], ["La", 0.5744, 0.5226, 0.8284], ["O", 0.3166, 0.6805, 0.6414], ["La", 0.7622, 0.5145, 0.4942], ["O", 0.53, 0.209, 0.9497], ["La", 0.1512, 0.5776, 0.7253], ["La", 0.3904, 0.3432, 0.7525], ["La", 0.5387, 0.9864, 0.9384], ["La", 0.8834, 0.4045, 0.8635], ["La", 0.485, 0.2449, 0.8732], ["O", 0.5737, 0.6761, 0.5357], ["O", 0.4236, 0.0015, 0.4606], ["La", 0.3723, 0.9744, 0.7421], ["O", 0.5726, 0.0994, 0.6206], ["La", 0.0328, 0.6344, 0.5768], ["O", 0.7243, 0.0511, 0.9592], ["La", 0.4692, 0.5581, 0.9337], ["La", 0.7432, 0.7191, 0.9192], ["La", 0.0331, 0.2502, 0.7647], ["La", 0.4829, 0.6634, 0.72], ["La", 0.3997, 0.0894, 0.5825], ["O", 0.9711, 0.1965, 0.9549], ["O", 0.0209, 0.0634, 0.7968], ["O", 0.5519, 0.8681, 0.7212], ["O", 0.5029, 0.246, 0.5441], ["La", 0.9695, 0.017, 0.5941], ["O", 0.8232, 0.2667, 0.4647], ["O", 0.3863, 0.1679, 0.7175], ["O", 0.122, 0.643, 0.4323], ["O", 0.0521, 0.8184, 0.619], ["Tm", 0.7084, 0.9336, 0.7502], ["O", 0.2745, 0.1078, 0.5288], ["La", 0.2793, 0.7087, 0.8057], ["O", 0.3846, 0.9015, 0.9819], ["O", 0.3993, 0.8876, 0.5412], ["Tm", 0.1306, 0.2148, 0.9209], ["O", 0.6861, 0.9118, 0.5093], ["O", 0.1899, 0.0544, 0.954], ["O", 0.9498, 0.5465, 0.7029], ["O", 0.0526, 0.0872, 0.8837], ["O", 0.8011, 0.1142, 0.5674], ["O", 0.6791, 0.8999, 0.8891], ["O", 0.3414, 0.4946, 0.6985], ["O", 0.1848, 0.0002, 0.7136], ["La", 0.3901, 0.2187, 0.4873], ["Tm", 0.3126, 0.4877, 0.6368], ["La", 0.2146, 0.5666, 0.4964], ["O", 0.8603, 0.8544, 0.7968], ["La", 0.7469, 0.7986, 0.5658], ["O", 0.2679, 0.5133, 0.7819], ["O", 0.6877, 0.0828, 0.7137], ["O", 0.037, 0.7314, 0.9532], ["O", 0.8548, 0.3169, 0.726], ["O", 0.655, 0.9847, 0.8073], ["La", 0.5364, 0.8705, 0.8428], ["La", 0.5399, 0.803, 0.4847], ["La", 0.0205, 0.944, 0.9337], ["O", 0.461, 0.0316, 0.8788], ["O", 0.2697, 0.2306, 0.8769], ["O", 0.3267, 0.9195, 0.8069], ["O", 0.1507, 0.6247, 0.86], ["O", 0.6923, 0.628, 0.6948], ["O", 0.3613, 0.3434, 0.4286], ["O", 0.8177, 0.9134, 0.6238], ["La", 0.2295, 0.1783, 0.6704], ["O", 0.0755, 0.3919, 0.8987], ["O", 0.5947, 0.6631, 0.8771], ["La", 0.2137, 0.4078, 0.8415], ["O", 0.7416, 0.3454, 0.6491], ["La", 0.8413, 0.9936, 0.8439], ["O", 0.6772, 0.5286, 0.9532], ["La", 0.6475, 0.9516, 0.6572], ["La", 0.4257, 0.7306, 0.5858], ["O", 0.2802, 0.0151, 0.6297], ["O", 0.1193, 0.3294, 0.7076], ["O", 0.4953, 0.6729, 0.7906]]}, "structure_after_r2scan": {"lattice_angstrom": [[11.347, 0.0, 0.0], [0.0, 11.347, 0.0], [0.0, 0.0, 34.288]], "sites_fractional": [["Al", 0.0464, 0.0302, 0.418], ["Ga", 0.2436, 0.2482, 0.4017], ["Al", 0.0087, 0.5353, 0.4138], ["Ga", 0.2479, 0.7189, 0.4145], ["Al", 0.5062, 0.0256, 0.4179], ["Ga", 0.7311, 0.2206, 0.4197], ["Al", 0.4701, 0.4385, 0.4245], ["Ga", 0.7344, 0.7322, 0.4037], ["As", 0.1104, 0.3848, 0.3716], ["As", 0.3797, 0.1211, 0.3686], ["As", 0.1391, 0.8753, 0.3763], ["As", 0.3849, 0.6027, 0.3767], ["As", 0.6279, 0.3696, 0.3782], ["As", 0.8794, 0.1177, 0.3771], ["As", 0.6127, 0.8794, 0.3746], ["As", 0.8795, 0.6309, 0.3672], ["Al", 0.9925, 0.2468, 0.3321], ["Ga", 0.2514, 0.9966, 0.3302], ["Al", 0.0094, 0.7616, 0.3307], ["Ga", 0.2508, 0.5, 0.3313], ["Al", 0.5056, 0.2539, 0.3314], ["Ga", 0.7533, 0.0007, 0.3324], ["Al", 0.4934, 0.7428, 0.3327], ["Ga", 0.7448, 0.4938, 0.3316], ["As", 0.1246, 0.125, 0.2896], ["As", 0.3754, 0.375, 0.2896], ["As", 0.1246, 0.625, 0.2896], ["As", 0.3754, 0.875, 0.2896], ["As", 0.6246, 0.125, 0.2896], ["As", 0.8754, 0.375, 0.2896], ["As", 0.6246, 0.625, 0.2896], ["As", 0.8754, 0.875, 0.2896], ["Al", 0.0, 0.0, 0.2482], ["Ga", 0.25, 0.25, 0.2482], ["Al", 0.0, 0.5, 0.2482], ["Ga", 0.25, 0.75, 0.2482], ["Al", 0.5, 0.0, 0.2482], ["Ga", 0.75, 0.25, 0.2482], ["Al", 0.5, 0.5, 0.2482], ["Ga", 0.75, 0.75, 0.2482], ["As", 0.1246, 0.375, 0.2068], ["As", 0.3754, 0.125, 0.2068], ["As", 0.1246, 0.875, 0.2068], ["As", 0.3754, 0.625, 0.2068], ["As", 0.6246, 0.375, 0.2068], ["As", 0.8754, 0.125, 0.2068], ["As", 0.6246, 0.875, 0.2068], ["As", 0.8754, 0.625, 0.2068], ["Al", 0.0, 0.25, 0.1655], ["Ga", 0.25, 0.0, 0.1655], ["Al", 0.0, 0.75, 0.1655], ["Ga", 0.25, 0.5, 0.1655], ["Al", 0.5, 0.25, 0.1655], ["Ga", 0.75, 0.0, 0.1655], ["Al", 0.5, 0.75, 0.1655], ["Ga", 0.75, 0.5, 0.1655], ["As", 0.1246, 0.125, 0.1241], ["As", 0.3754, 0.375, 0.1241], ["As", 0.1246, 0.625, 0.1241], ["As", 0.3754, 0.875, 0.1241], ["As", 0.6246, 0.125, 0.1241], ["As", 0.8754, 0.375, 0.1241], ["As", 0.6246, 0.625, 0.1241], ["As", 0.8754, 0.875, 0.1241], ["Al", 0.0056, 0.9967, 0.0826], ["Ga", 0.2476, 0.2519, 0.0809], ["Al", 0.0002, 0.5001, 0.0807], ["Ga", 0.2499, 0.7496, 0.0815], ["Al", 0.497, 0.0061, 0.0815], ["Ga", 0.747, 0.2497, 0.0832], ["Al", 0.5001, 0.4999, 0.0811], ["Ga", 0.7473, 0.7512, 0.0828], ["As", 0.1244, 0.3763, 0.0364], ["As", 0.3704, 0.1296, 0.0382], ["As", 0.1227, 0.8696, 0.0389], ["As", 0.3793, 0.63, 0.039], ["As", 0.6153, 0.3627, 0.0402], ["As", 0.8811, 0.1282, 0.0447], ["As", 0.6237, 0.8788, 0.0421], ["As", 0.8675, 0.6237, 0.0406], ["Al", 0.9667, 0.272, 0.9992], ["Ga", 0.2582, 0.9894, 0.9975], ["Al", 0.976, 0.7581, 0.9987], ["Ga", 0.2692, 0.4895, 0.9973], ["Al", 0.4704, 0.2672, 0.9925], ["Ga", 0.7774, 0.9832, 0.0054], ["Al", 0.4776, 0.7842, 0.9987], ["Ga", 0.7474, 0.4876, 0.0018], ["O", 0.8605, 0.3767, 0.987], ["O", 0.8651, 0.6386, 0.5248], ["O", 0.9938, 0.9536, 0.4581], ["O", 0.3044, 0.5582, 0.5626], ["La", 0.9744, 0.3455, 0.6585], ["O", 0.604, 0.1297, 0.4364], ["La", 0.249, 0.9063, 0.4988], ["O", 0.0792, 0.7331, 0.6976], ["O", 0.0582, 0.1793, 0.623], ["O", 0.5514, 0.7512, 0.9554], ["La", 0.2183, 0.8214, 0.6592], ["O", 0.0804, 0.4409, 0.5234], ["La", 0.0105, 0.3018, 0.4731], ["O", 0.5281, 0.4613, 0.471], ["Tm", 0.0882, 0.5726, 0.9146], ["O", 0.9007, 0.575, 0.8895], ["O", 0.0157, 0.1806, 0.522], ["O", 0.8524, 0.8558, 0.7103], ["La", 0.7428, 0.2484, 0.946], ["La", 0.8405, 0.0441, 0.5025], ["O", 0.4934, 0.4934, 0.6103], ["O", 0.4396, 0.4422, 0.88], ["O", 0.1391, 0.1507, 0.4316], ["O", 0.8604, 0.6048, 0.6073], ["O", 0.7862, 0.5205, 0.8107], ["O", 0.7168, 0.2769, 0.8813], ["Tm", 0.6881, 0.2339, 0.7004], ["O", 0.2217, 0.2211, 0.7913], ["La", 0.9054, 0.7132, 0.6646], ["O", 0.0155, 0.3718, 0.8092], ["La", 0.687, 0.5164, 0.6265], ["O", 0.3904, 0.3902, 0.9798], ["La", 0.4826, 0.4258, 0.5457], ["O", 0.2476, 0.5557, 0.949], ["O", 0.9236, 0.4907, 0.4527], ["La", 0.2018, 0.0637, 0.8325], ["O", 0.1173, 0.4569, 0.6185], ["O", 0.7166, 0.6907, 0.4533], ["O", 0.3157, 0.2785, 0.6119], ["O", 0.6024, 0.3733, 0.7312], ["O", 0.4762, 0.3228, 0.812], ["La", 0.9638, 0.7489, 0.4808], ["O", 0.8766, 0.8697, 0.9834], ["O", 0.9355, 0.8842, 0.5362], ["O", 0.1303, 0.7174, 0.5163], ["O", 0.9367, 0.837, 0.8752], ["O", 0.3151, 0.7413, 0.7314], ["La", 0.0278, 0.8752, 0.7466], ["O", 0.6909, 0.4128, 0.555], ["La", 0.1598, 0.2795, 0.563], ["La", 0.6943, 0.218, 0.5848], ["La", 0.7831, 0.484, 0.7398], ["O", 0.3254, 0.7398, 0.462], ["O", 0.0861, 0.6987, 0.7783], ["La", 0.9483, 0.6756, 0.8285], ["O", 0.6136, 0.7529, 0.6167], ["O", 0.3088, 0.348, 0.5146], ["La", 0.5719, 0.5129, 0.8283], ["O", 0.3523, 0.671, 0.6466], ["La", 0.7412, 0.5051, 0.4934], ["O", 0.5311, 0.2043, 0.95], ["La", 0.1507, 0.5542, 0.7242], ["La", 0.3942, 0.3257, 0.7499], ["La", 0.5457, 0.9776, 0.9374], ["La", 0.8821, 0.392, 0.8599], ["La", 0.4823, 0.235, 0.8721], ["O", 0.5789, 0.6546, 0.5332], ["O", 0.4233, 0.9812, 0.4582], ["La", 0.3805, 0.9551, 0.7398], ["O", 0.5834, 0.0757, 0.6196], ["La", 0.0454, 0.607, 0.5738], ["O", 0.7292, 0.0497, 0.959], ["La", 0.4698, 0.55, 0.9332], ["La", 0.7458, 0.7051, 0.9189], ["La", 0.0309, 0.2305, 0.7613], ["La", 0.4751, 0.6449, 0.7046], ["La", 0.4125, 0.0596, 0.58], ["O", 0.9706, 0.1951, 0.9552], ["O", 0.018, 0.0439, 0.794], ["O", 0.5534, 0.843, 0.7154], ["O", 0.52, 0.2114, 0.5423], ["La", 0.9883, 0.9859, 0.5937], ["O", 0.8104, 0.2499, 0.4661], ["O", 0.3939, 0.1481, 0.7154], ["O", 0.1179, 0.6279, 0.4335], ["O", 0.0678, 0.7814, 0.6147], ["Tm", 0.7102, 0.9003, 0.7487], ["O", 0.2814, 0.0929, 0.5273], ["La", 0.283, 0.6958, 0.802], ["O", 0.3869, 0.8987, 0.9821], ["O", 0.4016, 0.8684, 0.5403], ["Tm", 0.1274, 0.2067, 0.9189], ["O", 0.6904, 0.8983, 0.511], ["O", 0.1837, 0.0431, 0.9529], ["O", 0.9529, 0.5179, 0.7007], ["O", 0.0444, 0.0807, 0.8822], ["O", 0.8244, 0.0857, 0.567], ["O", 0.6848, 0.8868, 0.8889], ["O", 0.3337, 0.471, 0.6944], ["O", 0.1923, 0.9782, 0.7092], ["La", 0.4103, 0.1952, 0.485], ["Tm", 0.311, 0.4674, 0.6312], ["La", 0.2395, 0.5467, 0.4969], ["O", 0.8597, 0.8354, 0.7929], ["La", 0.7596, 0.7778, 0.5639], ["O", 0.2715, 0.496, 0.7796], ["O", 0.6928, 0.0523, 0.7127], ["O", 0.0284, 0.7219, 0.9525], ["O", 0.8514, 0.2888, 0.7233], ["O", 0.654, 0.9632, 0.8046], ["La", 0.5377, 0.855, 0.8427], ["La", 0.5427, 0.794, 0.4845], ["La", 0.0125, 0.9363, 0.9314], ["O", 0.4643, 0.0204, 0.879], ["O", 0.2674, 0.2177, 0.8749], ["O", 0.3229, 0.9092, 0.8043], ["O", 0.1527, 0.6116, 0.8577], ["O", 0.6951, 0.5991, 0.6905], ["O", 0.3514, 0.3397, 0.4311], ["O", 0.8353, 0.8846, 0.6223], ["La", 0.2382, 0.1571, 0.6667], ["O", 0.0737, 0.383, 0.8962], ["O", 0.5951, 0.6478, 0.8792], ["La", 0.2123, 0.3942, 0.838], ["O", 0.7493, 0.3155, 0.6456], ["La", 0.8446, 0.9782, 0.8397], ["O", 0.6763, 0.5184, 0.9544], ["La", 0.6632, 0.926, 0.6558], ["La", 0.4389, 0.7085, 0.5846], ["O", 0.2792, 0.9926, 0.625], ["O", 0.119, 0.2972, 0.7037], ["O", 0.4926, 0.6724, 0.7979]]}, "definitions": "The barrier for holes is the channel's valence edge less the insulator's, and that for electrons is the insulator's conduction edge less the channel's. By our own rule, the glass's valence edge passes over one filled level for every 20 anions, which in oxides usually puts it 0.2 to 0.7 eV under the highest, and with nitrogen can put it further. Its conduction edge passes over up to as many empty levels that are spread over fewer than ten atoms.", "run_times": ["r²SCAN and HSE06 on the channel's crystal in our DFT code (8 atoms): 41 s on 16 vCPUs (AMD EPYC).", "melt, quench and vibrations of the glass with PET-MAD, 6 runs (95 atoms): 990 to 1,668 s each on 4 vCPUs (AMD EPYC, Intel Xeon).", "r²SCAN relaxation of the glass in our DFT code, 6 runs (95 atoms): 172 to 1,456 s each on 16 vCPUs (AMD EPYC, Intel Xeon).", "levels of the glass in our DFT code, once with HSE06 and twice with dielectric-dependent PBE0, 6 runs (95 atoms): 275 to 495 s each on 16 vCPUs (AMD EPYC, Intel Xeon).", "melt and quench of the insulator on the channel with PET-MAD, 10 runs (220 atoms): 492 to 1,166 s each on 16 vCPUs (AMD EPYC, Intel Xeon).", "r²SCAN relaxation of the stack in our DFT code, 10 runs (220 atoms): 289 to 1,068 s each on 16 vCPUs (AMD EPYC, Intel Xeon)."]}